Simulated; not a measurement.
{"material": "amorphous Hf₃₈La₃₁Zr₂₂Ta₉ oxide", "family": "amorphous high-κ oxides", "design": {"base": "Hf", "second": "La", "second_percent": 31, "third": "Zr", "third_percent": 22, "fourth": "Ta", "fourth_percent": 9, "nitrogen": 0}, "nominal_atomic_percent": {"Hf": 13.15, "La": 10.73, "O": 65.4, "Ta": 3.11, "Zr": 7.61}, "method": "One cell of this glass, which learned potentials quenched from the melt and DFT then relaxed. One cell's values scatter about the glass's. Springs kept the hot anions from pairing. So fast a quench leaves more disorder than a real glass has, and the composition may really crystallise or unmix. VASP then calculated the cells in r²SCAN+rVV10 at one k-point, without spin. A cell counts as relaxed if no force is over 0.15 eV/Å. A learned potential proposes how the ions follow a strain or a field, and directions in which it slides are pinned. That can leave one cell's modulus a fifth too high. The moduli are Voigt's averages, an upper bound. Neighbours are counted within 1.32 times the cation's usual distance to its three nearest anions, and their means are over the cations. The mean bond length averages each kind of bond's median. The formation energy is from the elements' crystals and molecules, whose runs had their own cutoff and k-meshes, with no correction. The electrons' responses are plain r²SCAN's. The spectrum is of independent electrons on a finer mesh, with the empty bands raised by HSE06's shift. Tauc's line is fitted where α is 30,000 to 200,000 per cm, and no gap is given where it ends well below the cells' lowest transitions. The index is at 633 nm, from ε∞ in a finite field, with that spectrum's dispersion.", "check_against_measurements": {"summary": "Against measurements on dense films and bulk glasses of oxides and oxynitrides, this method's mean error, and its root-mean-square error in a change, were: density 1% low and 5% (45 cases); Young's modulus 18% low and 21% (29 cases); index 1% high and 3% (34 cases); dielectric constant κ 3% low and 37% (76 cases); Tauc gap 13% low and 23% (31 cases, and 1 with no value). Over amorphous materials of all sorts, they were 1% high and 2% for 50 bond lengths, and 1% high and 13% for 53 coordination numbers. No formation energy or thermal conductivity was compared.", "properties": {"density": {"bar": "met", "least_change_taken_as_resolved": "12%"}, "Young's modulus": {"bar": "missed, with an error in a change of 21% (23% among films), against a bar of 11% and 64% for predicting no change", "least_change_taken_as_resolved": "26%"}, "refractive index": {"bar": "missed, with an error in a change of 4.1% among films, against a bar of 3.5% and 19% for predicting no change", "least_change_taken_as_resolved": "7%"}, "dielectric constant κ": {"bar": "missed, with an error in a change of 37% (45% among films), against a bar of 15% and 90% for predicting no change", "least_change_taken_as_resolved": "57%"}, "Tauc gap": {"bar": "missed, with an error in a change of 23%, against a bar of 9% and 39% for predicting no change", "least_change_taken_as_resolved": "26%"}, "mean bond length": {"bar": "missed, with an error in a change of 2.7% among films, against a bar of 2% and 22% for predicting no change", "least_change_taken_as_resolved": "4%"}, "mean coordination number": {"bar": "missed, with an error in a change of 13% (15% among films), against a bar of 10% and 69% for predicting no change", "least_change_taken_as_resolved": "17%"}}}, "known_limit": "In the comparison with measurements, five of nine films with much La or Zr had a calculated κ of 1.6 to 1.8 times the measured one, though two of LaLuO₃ had a third too little. So a rise in κ that comes from adding either may not be real.", "atoms_in_the_cell": {"Hf": 13, "La": 11, "O": 66, "Ta": 3, "Zr": 8}, "density_g_per_cm3": 7.45, "youngs_modulus_gpa": 132.957, "mean_coordination": 6.657, "mean_bond_length_angstrom": 2.237, "formation_energy_ev_per_atom": -3.694, "bulk_modulus_gpa": 123.966, "shear_modulus_gpa": 50.315, "failures": [], "structure_from_the_learned_potential": {"cubic_cell_side_angstrom": 11.184, "positions_angstrom": {"Hf": [[8.32, 9.363, 3.368], [9.353, 3.815, 1.238], [0.848, 7.779, 9.618], [10.509, 10.59, 7.807], [1.492, 0.146, 10.254], [9.64, 2.409, 9.105], [3.896, 2.528, 8.602], [5.014, 0.051, 0.22], [0.34, 0.672, 2.421], [3.533, 3.004, 2.26], [6.46, 2.94, 0.002], [1.207, 3.808, 10.288], [4.057, 5.214, 10.882]], "La": [[5.808, 8.237, 9.497], [8.896, 9.99, 10.974], [6.771, 0.339, 8.114], [2.637, 9.331, 1.943], [5.725, 8.406, 5.588], [2.344, 1.117, 5.086], [8.858, 6.04, 4.287], [2.566, 6.266, 4.584], [2.973, 9.775, 7.208], [6.72, 4.948, 7.914], [0.711, 6.381, 1.626]], "O": [[8.184, 8.519, 1.547], [2.306, 1.443, 2.173], [4.762, 10.361, 2.041], [10.606, 6.552, 8.735], [0.683, 10.804, 0.767], [1.296, 10.5, 3.63], [9.312, 3.607, 3.367], [9.742, 10.813, 2.888], [1.523, 7.876, 3.239], [2.158, 3.828, 3.717], [7.243, 4.427, 5.508], [9.552, 5.881, 1.494], [4.125, 10.544, 4.882], [1.887, 8.241, 5.817], [0.215, 3.989, 1.887], [4.312, 2.006, 4.061], [6.872, 10.306, 4.636], [0.228, 3.496, 8.483], [9.091, 1.175, 4.737], [4.28, 6.581, 6.3], [5.134, 1.322, 9.705], [9.336, 1.209, 7.41], [0.379, 1.884, 4.092], [5.696, 6.757, 0.46], [6.551, 10.293, 10.563], [7.664, 2.686, 1.61], [1.517, 5.464, 6.723], [3.298, 10.449, 10.81], [7.038, 7.303, 7.677], [8.441, 9.965, 8.344], [4.543, 3.823, 6.951], [7.323, 0.014, 2.276], [4.698, 4.657, 3.679], [10.368, 8.994, 9.417], [8.839, 3.828, 7.856], [2.92, 4.315, 9.131], [10.388, 3.77, 5.658], [7.489, 7.825, 4.425], [6.669, 2.206, 6.722], [7.043, 5.958, 2.54], [9.983, 8.311, 3.905], [9.936, 1.741, 1.644], [3.351, 1.156, 7.291], [3.385, 6.263, 1.425], [2.216, 1.949, 9.817], [4.726, 6.223, 9.181], [5.27, 9.664, 7.731], [2.705, 3.796, 0.549], [2.566, 7.699, 8.573], [0.18, 5.666, 4.072], [0.729, 10.82, 6.275], [7.793, 4.615, 11.1], [10.433, 3.376, 10.759], [5.143, 4.295, 1.16], [7.866, 1.927, 9.977], [1.286, 10.024, 8.783], [10.215, 8.919, 6.661], [1.158, 8.244, 0.305], [6.832, 2.032, 4.045], [1.286, 5.812, 10.458], [9.292, 6.284, 6.596], [8.09, 7.695, 10.131], [5.375, 3.86, 9.733], [5.084, 1.796, 1.221], [4.613, 7.467, 3.509], [10.708, 0.651, 9.567]], "Ta": [[8.473, 1.382, 2.94], [0.163, 3.769, 3.79], [5.164, 6.078, 2.386]], "Zr": [[10.781, 5.032, 7.27], [3.193, 5.94, 7.791], [7.819, 6.615, 0.669], [0.387, 9.107, 4.89], [9.062, 7.828, 8.019], [8.579, 2.641, 5.927], [5.514, 0.236, 3.648], [5.573, 3.322, 5.152]]}}, "structure_relaxed_by_dft": {"cubic_cell_side_angstrom": 11.125, "positions_angstrom": {"Hf": [[8.291, 9.25, 3.134], [9.284, 3.732, 1.247], [0.813, 7.757, 9.64], [10.4, 10.536, 7.695], [1.486, 0.105, 10.211], [9.618, 2.383, 9.044], [3.829, 2.614, 8.709], [4.965, 0.024, 0.248], [0.455, 0.581, 2.396], [3.529, 2.984, 2.248], [6.428, 2.852, 0.058], [1.135, 3.854, 10.433], [4.13, 5.242, 10.84]], "La": [[5.852, 8.246, 9.333], [8.941, 10.355, 10.911], [6.664, 0.387, 8.112], [2.901, 8.979, 1.982], [5.771, 8.515, 5.506], [2.379, 1.069, 5.161], [8.746, 5.96, 4.264], [2.514, 6.212, 4.594], [2.864, 9.426, 7.131], [6.852, 5.07, 7.964], [0.424, 6.534, 1.726]], "O": [[8.265, 8.483, 1.223], [2.304, 1.43, 1.979], [4.875, 10.224, 2.037], [10.711, 6.618, 8.449], [0.368, 10.797, 0.618], [1.441, 10.395, 3.574], [9.284, 3.535, 3.375], [9.801, 10.671, 3.046], [1.503, 7.834, 3.312], [2.173, 3.8, 3.68], [7.188, 4.427, 5.481], [9.381, 5.781, 1.527], [4.191, 10.522, 4.818], [1.522, 8.086, 5.858], [0.224, 4.019, 1.835], [4.308, 2.047, 4.07], [6.96, 10.329, 4.46], [0.233, 3.533, 8.538], [9.153, 1.162, 4.789], [4.031, 7.031, 6.302], [5.1, 1.404, 9.799], [9.213, 1.169, 7.371], [0.465, 1.83, 4.032], [5.656, 6.717, 0.435], [6.487, 10.247, 10.502], [7.633, 2.605, 1.653], [1.628, 5.273, 6.671], [3.253, 10.343, 10.827], [6.953, 7.415, 7.366], [8.309, 9.903, 8.35], [4.513, 4.101, 7.004], [7.453, 11.097, 2.112], [4.67, 4.742, 3.792], [10.229, 8.93, 9.392], [8.826, 3.778, 7.804], [2.843, 4.426, 9.244], [10.386, 3.668, 5.631], [7.418, 7.797, 4.187], [6.569, 2.277, 6.757], [6.993, 5.917, 2.468], [9.942, 8.106, 3.628], [9.924, 1.666, 1.717], [3.451, 1.355, 7.263], [3.38, 6.32, 1.421], [2.184, 1.954, 9.831], [4.816, 6.205, 9.089], [5.164, 9.704, 7.679], [2.737, 3.866, 0.592], [2.549, 7.541, 8.667], [0.155, 5.602, 4.114], [0.737, 10.746, 6.246], [7.755, 4.47, 11.023], [10.354, 3.181, 10.765], [5.126, 4.244, 1.239], [7.886, 1.768, 10.006], [1.263, 9.898, 8.75], [9.958, 8.962, 6.457], [1.214, 8.272, 0.382], [6.872, 2.031, 4.102], [0.885, 5.813, 10.565], [9.146, 6.144, 6.593], [7.958, 7.045, 9.711], [5.355, 3.861, 9.745], [5.105, 1.709, 1.382], [4.561, 7.531, 3.461], [10.666, 0.634, 9.421]], "Ta": [[8.505, 1.319, 3.01], [0.19, 3.714, 3.757], [5.126, 6.055, 2.428]], "Zr": [[10.791, 4.972, 7.21], [3.282, 5.859, 7.72], [7.755, 6.531, 0.554], [0.273, 9.066, 4.725], [9.005, 7.784, 7.904], [8.514, 2.634, 5.89], [5.526, 0.307, 3.565], [5.507, 3.337, 5.256]]}}, "run_times": ["melt and quench on the learned potential PET-MAD-S 1.6 (with VASP's single points, to correct its pressure), 6 runs (98 to 104 atoms): 8,244 to 11,027 s each on 4 vCPUs (AMD EPYC).", "r²SCAN+rVV10 relaxation in VASP, 6 runs (98 to 104 atoms): 496 to 4,114 s each on 16 vCPUs (AMD EPYC).", "r²SCAN response to a field in VASP, 4 runs (98 to 101 atoms): 1,655 to 4,829 s each on 16 vCPUs (AMD EPYC, Intel Xeon).", "r²SCAN+rVV10 force constants in VASP, 4 runs (98 to 101 atoms): 764 to 1,169 s each on 16 vCPUs (AMD EPYC, Intel Xeon).", "r²SCAN+rVV10 elastic constants in VASP, 6 runs (98 to 104 atoms): 1,792 to 3,880 s each on 16 vCPUs (AMD EPYC).", "HSE06 levels in VASP, 4 runs (98 to 101 atoms): 226 to 486 s each on 16 vCPUs (AMD EPYC, Intel Xeon).", "r²SCAN optical spectrum in VASP, 4 runs (98 to 101 atoms): 1,035 to 1,663 s each on 16 vCPUs (AMD EPYC)."]}